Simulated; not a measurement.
{"formula": "Sr2HfS4", "space_group": "P2_1/m", "property": "relaxed structure and formation energy", "method": {"name": "r²SCAN+rVV10", "program": "dft"}, "notes": ["A learned potential took the relaxation's first steps, and DFT finished it. No distortion of lower symmetry was looked for, except any that an order of spins or orbitals brings, so the crystal may be unstable against one.", "The values with spin–orbit coupling rest on a further run, with no atom moved. All the others leave it out.", "The hull is built from a list of measured and predicted phases of these elements, in the same method. Most of those were relaxed by a learned potential and then loosely by DFT, which in a few left the potential's cell as it was.", "In our tests the cohesive energies of 22 transition metals missed by 0.4 eV per atom on average, and a compound carries its elements' errors in proportion.", "A label such as Sr1 counts that element's sites, in the structure's order.", "The gap in r²SCAN+rVV10 is typically 20 to 30% too narrow, by our tests."], "structure": {"cell": {"a": 6.989, "b": 6.869, "c": 8.274, "beta": 108.07}, "sites": [["Sr", "2e", 0.2079, 0.25, 0.0518], ["Sr", "2e", 0.2556, 0.25, 0.5614], ["Hf", "2e", 0.7543, 0.25, 0.1937], ["S", "2e", 0.5559, 0.25, 0.3778], ["S", "2e", 0.5635, 0.25, 0.9038], ["S", "4f", 0.0064, 0.0065, 0.7436]], "relaxed_in": "r²SCAN+rVV10", "before_relaxation": {"source": "a calculated one from the Alexandria database", "space_group": "P2_1/m", "cell": {"a": 7.076, "b": 7.043, "c": 8.325, "beta": 107.89}, "sites": [["Sr", "2e", 0.2026, 0.25, 0.0491], ["Sr", "2e", 0.2518, 0.25, 0.5615], ["Hf", "2e", 0.7473, 0.25, 0.1922], ["S", "2e", 0.546, 0.25, 0.3727], ["S", "2e", 0.5564, 0.25, 0.9044], ["S", "4f", 0.0143, 0.0027, 0.7452]]}}, "values": {"formation_energy_eV_per_atom": -2.085, "energy_above_hull_meV_per_atom": 142, "cohesive_energy_eV_per_atom": 5.35, "band_gap_eV": 2.8, "gap_is_direct": true, "least_direct_gap_eV": 2.8, "density_g_per_cm3": 4.24, "volume_Å3_per_atom": 26.97, "magnetic_order": "none", "formation_energy_with_spin_orbit_eV_per_atom": -2.085, "band_gap_with_spin_orbit_eV": 2.8, "least_direct_gap_with_spin_orbit_eV": 2.8, "dimensions_of_bonding": 3, "is_polar": false, "nearest_neighbours_Å": {"Hf–S": 2.36, "Sr–S": 2.95}, "neighbours": {"Sr1": "8 S (6 at 3.01 to 3.13 and 2 at 3.76 Å) and 2 Hf at 3.63 and 3.71 Å [1 more S at 4.28 Å]", "Sr2": "8 S (6 at 2.95 to 3.16 and 2 at 3.66 Å)", "Hf": "4 S (2 at 2.36 and 2 at 2.37 Å) [HfS₄ tetrahedron, angles 96 to 113°]", "S1": "1 Hf at 2.36 Å and 4 Sr (1 at 2.95, 1 at 3.02 and 2 at 3.66 Å)", "S2": "1 Hf at 2.36 Å and 4 Sr (1 at 2.98, 1 at 3.09 and 2 at 3.76 Å)", "S3": "1 Hf at 2.37 Å and 4 Sr at 3.01 to 3.16 Å"}, "lowest_mixture_of_other_formulas": [{"formula": "SrHfS3", "space_group": "Pnma", "share_of_atoms": 0.714, "formation_energy_eV_per_atom": -2.122, "structure_is_from": "OQMD"}, {"formula": "SrS", "space_group": "Fm-3m", "share_of_atoms": 0.286, "formation_energy_eV_per_atom": -2.489, "structure_is_from": "the Materials Project"}], "energy_above_that_mixture_meV_per_atom": 142}, "notes_on_the_results": {"notes": ["Through its 8 S, Sr1 shares faces with 2 Sr, edges with 6 Sr and 4 Hf, and corners with 6 Sr. Through its 8 S, Sr2 shares faces with 2 Sr, edges with 6 Sr and 3 Hf, and corners with 6 Sr and 2 Hf. Through its 4 S, Hf shares edges with 7 Sr, and corners with 2 Sr.", "The formation energy is relative to fcc Sr (ferromagnetic in r²SCAN+rVV10, unlike the real metal; the moments lower that metal by about 8 meV per Sr atom), hcp Hf and orthorhombic S₈.", "Another structure of this formula, one from Alexandria in space group Pbam, lies 112 meV per atom below the crystal. That structure has a formation energy of −2.197 eV per atom and 24.7 Å³ per atom, and is listed with 14 atoms in its primitive cell. On its own mesh of k-points, that structure's gap is 1.8 eV in r²SCAN+rVV10.", "No moments survive from a start with parallel spins.", "The band gap is direct, at the zone-boundary point k = (0.5, 0, 0). Here k is in the reciprocal axes of the conventional cell."], "on_the_method": {"known_error": "On compounds with a large volume per atom in our tests, it missed measured formation enthalpies by 0.06 eV per atom and volumes by 1.7% on average. Its competing phases and elements may have used any of our builds. Put on one zero, their energies agreed within 0.13 meV per atom in nine of ten, but about one magnetic run in fifty ended in another state."}}, "run_times": {"relaxation_and_ground_state": ["The learned potential PET-MAD, first guess at the structure, which DFT may not use (14 atoms): 15 s on 4 vCPUs (AMD EPYC).", "r²SCAN+rVV10 single point, 2 runs (14 atoms): 12 s (3×3×3 k-mesh) and 18 s (24 k-points, spin-polarised) on 4 vCPUs (AMD EPYC).", "r²SCAN+rVV10 single point (14 atoms, 96 k-points): 8 s on 16 vCPUs (AMD EPYC).", "r²SCAN+rVV10 relaxation (14 atoms, 24 k-points, 6 steps): 12 s on 16 vCPUs (AMD EPYC).", "r²SCAN+rVV10 single point with band energies, 3 runs (14 atoms, 24 k-points): from 8 s (bands at 33 k-points) to 12 s (bands at 86 k-points) on 16 vCPUs (AMD EPYC), summing to 29 s.", "r²SCAN+rVV10+SOC single point with band energies (14 atoms, 3×3×3 k-mesh, bands at 13 k-points): 16 s on 16 vCPUs (AMD EPYC).", "Together these used 20 vCPU-minutes."]}}